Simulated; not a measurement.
{"formula": "CeScBr6", "space_group": "P-31m", "property": "relaxed structure and formation energy", "method": {"name": "r²SCAN+rVV10", "program": "dft", "known_error": "On crystals of molecules or chains in our tests, it missed measured formation enthalpies by 0.07 eV per atom and volumes by 3% on average. Its competing phases and elements may have used any of our builds. Put on one zero, their energies agreed within 0.13 meV per atom in nine of ten, but about one magnetic run in fifty ended in another state."}, "notes": ["A learned potential took the relaxation's first steps, and DFT finished it. No distortion of lower symmetry was looked for, except any that an order of spins or orbitals brings, so the crystal may be unstable against one.", "The hull is built from a list of measured and predicted phases of these elements, in the same method. Most of those were relaxed by a learned potential and then loosely by DFT, which in a few left the potential's cell as it was.", "In our tests the cohesive energies of 22 transition metals missed by 0.4 eV per atom on average, and a compound carries its elements' errors in proportion.", "The formation energy is relative to fcc Ce, hcp Sc (ferromagnetic in r²SCAN+rVV10, unlike the real metal; the moments lower that metal by about 40 meV per Sc atom) and solid Br₂.", "Our list of phases has no other structure of this formula, so none was compared.", "r²SCAN leaves the 4f electron of trivalent Ce at the Fermi level, which can make an insulator a metal. A partly filled 4f shell has several states in r²SCAN, and a calculation can end in one that is up to 0.1 eV per atom above the lowest.", "r²SCAN+rVV10 can choose the wrong magnetic order, or give one to a crystal that really has none.", "The moment on Ce is the spin alone, without the orbital moment, which opposes the spin and is usually larger."], "caution": "Some of these results are doubtful; see the notes after them.", "values": {"formation_energy_eV_per_atom": -1.96, "energy_above_hull_meV_per_atom": 109, "cohesive_energy_eV_per_atom": 4.14, "band_gap_eV": 0.95, "gap_is_direct": false, "least_direct_gap_eV": 0.97, "density_g_per_cm3": 3.96, "volume_Å3_per_atom": 34.82, "magnetic_order": "ferromagnetic", "kind_of_order_is_decided_in_this_method": false, "net_moment_μB_per_formula_unit": 1.0, "dimensions_of_bonding": 1, "is_polar": false, "nearest_neighbours_Å": {"Sc–Br": 2.66, "Ce–Br": 2.92}, "neighbours": {"Ce": "6 Br at 2.92 Å [CeBr₆ octahedron, angles 78 to 102°]", "Sc": "6 Br at 2.66 Å [ScBr₆ octahedron]", "Br": "1 Sc at 2.66 Å and 1 Ce at 2.92 Å"}, "shortest_distances_of_other_pairs_Å": {"Ce–Sc": 3.6}, "lowest_mixture_of_other_formulas": [{"formula": "CeBr3", "space_group": "P6_3/m", "share_of_atoms": 0.5, "formation_energy_eV_per_atom": -2.185, "structure_is_from": "the Materials Project"}, {"formula": "ScBr3", "space_group": "R-3", "share_of_atoms": 0.5, "formation_energy_eV_per_atom": -1.954, "structure_is_by_analogy": true}], "energy_above_that_mixture_meV_per_atom": 109}, "structure": {"cell": {"a": 6.683, "c": 7.201}, "sites": [["Ce", "1a", 0, 0, 0], ["Sc", "1b", 0, 0, 0.5], ["Br", "6k", 0.3185, 0, 0.2777]], "relaxed_in": "r²SCAN+rVV10", "before_relaxation": {"source": "a calculated one from the Alexandria database", "space_group": "C2/m", "cell": {"a": 7.253, "b": 12.833, "c": 7.237, "beta": 94.22}, "sites": [["Ce", "2a", 0, 0, 0], ["Sc", "2c", 0, 0, 0.5], ["Br", "4i", 0.2958, 0, 0.7463], ["Br", "8j", 0.1473, 0.1443, 0.2861]]}}, "notes_on_the_results": {"notes": ["The lowest orders that were compared lie within 1 meV per magnetic atom of each other, so in this method the crystal would order only below about 10 K, if at all, unless other pairs of spins couple more strongly.", "The crystal's relaxation began in space group C2/m with 8 atoms in the primitive cell, and ended within 0.03 Å of the higher symmetry of space group P-31m.", "Through its 6 Br, Ce shares faces with 2 Sc. Through its 6 Br, Sc shares faces with 2 Ce.", "The strongest bonds, judged by their lengths, form chains, and the shortest contact between those is Br–Br at 3.95 Å.", "The magnetic order is undecided, since the lowest states are too close to rank with confidence.", "The band gap is indirect, from Γ to a point near k = (0.66, −0.32, 0.39). Both edges of the gap belong to the majority spin. The least direct gap within one spin lies at A. Here k is in the reciprocal axes of the conventional cell.", "Beside the open 4f shell of trivalent Ce, the gap in r²SCAN+rVV10 usually opens at the 4f levels, and one of this size was typically a third of HSE06's in our tests."]}, "run_times": {"relaxation_and_ground_state": ["The learned potential PET-MAD, first guess at the structure, which DFT may not use (8 atoms): 12 s on 4 vCPUs (AMD EPYC).", "r²SCAN+rVV10 single point, 3 runs (8 atoms, spin-polarised): from 38 s (60 k-points, light settings) to 94 s (80 k-points, light settings) on 4 vCPUs (Intel Xeon), summing to 3.7 min.", "r²SCAN+rVV10 single point, 9 runs (spin-polarised): from 26 s (16 atoms, 30 k-points, light settings) to 68 s (8 atoms, 192 k-points) on 16 vCPUs (Intel Xeon), summing to 5.8 min.", "r²SCAN+rVV10 relaxation, 9 runs (spin-polarised): from 57 s (8 atoms, 60 k-points, 4 steps) to 11 min (16 atoms, 40 k-points, 13 steps) on 16 vCPUs (Intel Xeon), summing to 37 min.", "r²SCAN+rVV10 relaxation (16 atoms, 75 k-points, spin-polarised, 4 steps): 2.8 min on 32 vCPUs (Intel Xeon).", "r²SCAN+rVV10 single point (8 atoms, 60 k-points, light settings): 13 s on 4 vCPUs (Intel Xeon).", "r²SCAN+rVV10 single point, 2 runs (16 atoms, 48 k-points, spin-polarised, light settings): 15 to 21 s each on 16 vCPUs (Intel Xeon).", "r²SCAN+rVV10 single point with band energies, 2 runs (8 atoms, 160 k-points, spin-polarised): 62 s (bands at 152 k-points) and 65 s (bands at 64 k-points) on 16 vCPUs (Intel Xeon).", "Together these used 14 vCPU-hours."]}}